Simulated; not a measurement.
{"formula": "ScAlCO", "space_group": "R-3m", "property": "surface energy and band edges", "of": {"face": "(1 0 -1 1)", "terminations": ["O, with Al at 0.17 Å beneath it as cut", "Sc, with O at 0.56 Å beneath it as cut"]}, "method": {"name": "r²SCAN on a slab, with HSE06 for the band edges that are marked so", "program": "dft", "known_error": "We haven't tested such a face's values against measurement."}, "notes": ["The surface stress is rough: in our test on one face of a metal, it went from 0.8 to 1.9 N/m with the mesh and the thickness.", "The cut breaks 9.1 Sc–C (2.39 Å), 6.1 Al–C (2.02 Å) and 6.1 Sc–O (2.13 Å) bonds per nm², besides 9.1 Sc–Al (2.88 Å) contacts, for the two new faces together.", "The slab's two sides differ, so its energy and stress are their means, and any pair of numbers is in the order of the terminations.", "The slab is bare and stoichiometric. A learned potential (PET-OMat) chose its cut and starting positions, from which r²SCAN relaxed it, with its middle held. A reconstruction may have been missed.", "The remaining notes are on the crystal's structure and ground state.", "A real form can lie above another if it is made at high pressure or temperature. DFT can also misrank two forms, as r²SCAN puts rutile above anatase, and hcp Co above bcc."], "caution": "Some of these results are doubtful; see the notes after them.", "values": {"mean_surface_energy_J_per_m2": 2.44, "ionisation_energy_eV": null, "electron_affinity_eV": null, "mean_tensile_surface_stress_averaged_over_directions_N_per_m": -0.3, "outer_atoms_move_out_from_slab_middle_A": [{"O": -0.07}, {"Sc": -0.14}]}, "structure": {"cell": {"a": 3.27, "c": 30.08}, "sites": [["Sc", "3a", 0, 0, 0], ["Sc", "3b", 0, 0, 0.5], ["Al", "6c", 0, 0, 0.2391], ["C", "6c", 0, 0, 0.1181], ["O", "6c", 0, 0, 0.3002]], "relaxed_in": "r²SCAN", "starting_structure": "a measured one from the Crystallography Open Database", "slab": {"atoms": 48, "thickness_A": 16.9, "surface_cell": {"a": 3.27, "b": 10.2, "gamma": 99.2}}}, "ground_state": {"method": "r²SCAN", "program": "dft", "energy_above_hull_meV_per_atom": 15, "magnetic_order": "none"}, "notes_on_the_results": {"notes": ["Once relaxed, the slab seems to have an electric field inside, which tilts its levels from one face to the other. So its levels are unreliable, and aren't given as values.", "The slab has no gap, because its faces have states of their own or charge passes between them. Moments or a larger reconstruction could open a gap and lower the energy.", "Another cut of this face gives 2.11 J/m².", "The remaining notes are on the crystal's structure and ground state.", "The crystal lies 15 meV per atom above another structure of this formula, one from the Materials Project in space group P6_3mc.", "At its size, the gap in r²SCAN is typically 20 to 40% too narrow, by our tests, and can be under half the real one."]}, "run_times": {"this_property": ["The learned potential PET-OMat, first guess at the structure, which DFT may not use (8 atoms): 9 s on 4 vCPUs (Intel Xeon).", "The learned potential PET-OMat, screening and relaxations of candidate slabs, 3 runs (at most 128 atoms): from 32 s (1 face) to 5.1 min (13 faces) on 16 vCPUs (AMD EPYC), summing to 6.8 min.", "r²SCAN relaxation in a fixed cell, 9 runs (cell with vacuum): from 18 s (48 atoms, 28 k-points, 4 steps) to 97 s (48 atoms, 48 k-points, 7 steps) on 16 vCPUs (AMD EPYC), summing to 5.9 min.", "r²SCAN single point, 13 runs: from 12 s (32 atoms, 27 k-points, cell with vacuum) to 94 s (48 atoms, 102 k-points, cell with vacuum) on 16 vCPUs (AMD EPYC), summing to 7.8 min.", "r²SCAN single point, 10 runs: from 12 s (8 atoms, 324 k-points) to 33 s (32 atoms, 14 k-points, cell with vacuum) on 4 vCPUs, summing to 3.7 min.", "r²SCAN single point with band energies, 3 runs (cell with vacuum): from 27 s (48 atoms, 27 k-points, bands at 23 k-points) to 65 s (96 atoms, 15 k-points, bands at 17 k-points) on 16 vCPUs (AMD EPYC), summing to 2.0 min.", "r²SCAN single point with band energies, 2 runs (8 atoms, bands at 1 k-point): 5 s (196 k-points) and 6 s (169 k-points) on 4 vCPUs (AMD EPYC).", "HSE06 single point with band energies (8 atoms, 169 k-points, bands at 2 k-points): 12 s on 16 vCPUs (AMD EPYC).", "HSE06 single point, 4 runs (cell with vacuum): from 32 s (32 atoms, 10 k-points) to 2.3 min (64 atoms, 6 k-points) on 16 vCPUs (AMD EPYC), summing to 4.7 min.", "Together these used 7.6 vCPU-hours.", "These runs were for 5 cuts of its faces together."]}}